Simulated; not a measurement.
{"formula": "CdZrWO6", "space_group": "P4_2nm", "property": "orbital make-up of the electronic states", "method": {"name": "r²SCAN, with Löwdin's projections of the states", "program": "our DFT code", "known_error": "In our tests on 61 crystals, our DFT code and VASP agreed within 0.05 eV on a centre and 1 point on a share nine times in ten, but another choice of orbitals often changes a share by 10 to 60% of itself, and typically moves a centre by 0.1 eV, or by 0.3 for an early metal's d and 0.7 for a metal's p."}, "notes": ["Our DFT code projects the states on free atoms' orbitals, made orthogonal by Löwdin's method, and our own script averages over energy, so counts and shares are approximate.", "A shell's centre is the mean energy of the middle 80% of its filled states, over all its element's atoms, and its marks are the means around their 10% and 90% points. Its count includes its share of the bonds, so a formally empty shell has one too.", "What a shell has below the lowest energy that is counted, as in the 2s bands of N, O and F, is left out, so its count can be short.", "In our tests against measurement (in arXiv:1505.05245 and arXiv:2007.11150), r²SCAN put the d states of Zn and Cd 1.6 to 3.2 eV too high.", "Energies are from the valence-band top, and states are counted down to −12 eV, or −17 for Cd 4d. A shell may have gaps between its marks, so its centre is a mean and needn't be a level. Weight in a distant band can pull a mark far out, and the centre too.", "The shares of the highest filled and the lowest empty state are means over any states that are degenerate with them. Those within 0.3 eV can differ, since a flatter band nearby can outweigh that state.", "The rest of the states lies in shells that aren't named, such as most elements' outer s, or in no orbital, as between the atoms. Most metals' empty p shells aren't projected on, so their neighbours' counts and shares take in part of that weight.", "These states are calculated without spin–orbit coupling, which would split W 5d.", "The remaining notes are on the crystal's structure and ground state.", "The gap in r²SCAN is typically 20 to 30% too narrow, by our tests."], "structure": {"cell": {"a": 4.881, "c": 9.562}, "sites": [["Cd", "2a", 0, 0, 0], ["Zr", "2a", 0, 0, 0.3303], ["W", "2a", 0, 0, 0.6654], ["O", "4c", 0.1788, 0.1788, 0.5101], ["O", "4c", 0.2009, 0.2009, 0.8043], ["O", "4c", 0.2234, 0.2234, 0.1802]], "relaxed_in": "r²SCAN", "starting_structure": "a calculated one from the Alexandria database"}, "values": {"filled_shells": {"Cd 4d": {"electrons_per_atom": 9.9, "centre_eV": -6.44, "lower_mark_eV": -6.9, "upper_mark_eV": -4.2}, "Zr 4d": {"electrons_per_atom": 1.7, "centre_eV": -3.48, "lower_mark_eV": -5.6, "upper_mark_eV": -1.4}, "W 5d": {"electrons_per_atom": 3.0, "centre_eV": -4.51, "lower_mark_eV": -5.9, "upper_mark_eV": -2.7}, "O 2p": {"electrons_per_atom": 4.9, "centre_eV": -2.57, "lower_mark_eV": -5.3, "upper_mark_eV": -0.7}}, "shares_within_0.3_eV_of_the_valence_band_top_percent": {"O 2p": 97, "Cd 4d": 1, "the rest": 1}, "shares_within_0.3_eV_of_the_conduction_band_bottom_percent": {"W 5d": 60, "O 2p": 16, "Zr 4d": 15, "the rest": 10}, "shares_of_the_highest_filled_state_percent": {"O 2p": 100}, "shares_of_the_lowest_empty_state_percent": {"W 5d": 60, "Zr 4d": 22, "O 2p": 12, "the rest": 7}}, "ground_state": {"method": "r²SCAN", "program": "our DFT code", "energy_above_hull_meV_per_atom": 86, "magnetic_order": "none"}, "run_times": {"this_property": ["Our DFT code, r²SCAN single point with density of states (18 atoms, 75 k-points, 864-point k-mesh for the density of states): 46 s on 16 vCPUs (Intel Xeon)."]}}